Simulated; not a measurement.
{"formula": "Zr2TaCu6", "space_group": "P6/mmm", "property": "relaxed structure and formation energy", "method": {"name": "r²SCAN", "program": "dft", "known_error": "On alloys and other crystals with few anions or none in our tests, it missed measured formation enthalpies by 0.05 eV per atom and volumes by 1.5% on average. Its competing phases and elements may have used any of our builds. Put on one zero, their energies agreed within 0.13 meV per atom in nine of ten, but about one magnetic run in fifty ended in another state."}, "notes": ["A learned potential took the relaxation's first steps, and DFT finished it. No distortion of lower symmetry was looked for, except any that an order of spins or orbitals brings, so the crystal may be unstable against one.", "The values with spin–orbit coupling rest on a further run, with no atom moved. All the others leave it out.", "The hull is built from a list of measured and predicted phases of these elements, in the same method. Most of those were relaxed by a learned potential and then loosely by DFT, which in a few left the potential's cell as it was.", "In our tests the cohesive energies of 22 transition metals missed by 0.4 eV per atom on average, and a compound carries its elements' errors in proportion.", "The states at the Fermi level are averaged over about 0.1 eV.", "The formation energy is relative to ω-Zr (lower in r²SCAN than its usual form), bcc Ta and fcc Cu.", "Our list of phases has no other structure of this formula, so none was compared."], "structure": {"cell": {"a": 7.431, "c": 2.708}, "sites": [["Zr", "2c", "1/3", "2/3", 0], ["Ta", "1a", 0, 0, 0], ["Cu", "6k", 0.3292, 0, 0.5]], "relaxed_in": "r²SCAN", "before_relaxation": {"source": "a calculated one from the Alexandria database", "space_group": "P6/mmm", "cell": {"a": 7.501, "c": 2.745}, "sites": [["Zr", "2c", "1/3", "2/3", 0], ["Ta", "1a", 0, 0, 0], ["Cu", "6k", 0.329, 0, 0.5]]}}, "values": {"formation_energy_eV_per_atom": -0.087, "energy_above_hull_meV_per_atom": 74, "cohesive_energy_eV_per_atom": 4.83, "band_gap_eV": 0.0, "states_at_fermi_level_per_eV_per_atom": 0.43, "unenhanced_sommerfeld_coefficient_mJ_per_K2_per_mol_of_atoms": 1.01, "density_g_per_cm3": 9.55, "volume_Å3_per_atom": 14.39, "magnetic_order": "none", "formation_energy_with_spin_orbit_eV_per_atom": -0.085, "band_gap_with_spin_orbit_eV": 0.0, "states_at_fermi_level_with_spin_orbit_per_eV_per_atom": 0.43, "dimensions_of_bonding": 3, "is_polar": false, "nearest_neighbours_Å": {"Cu–Cu": 2.45, "Ta–Ta": 2.71, "Zr–Zr": 2.71}, "neighbours": {"Zr": "2 Zr at 2.71 Å and 12 Cu at 2.84 Å", "Ta": "2 Ta at 2.71 Å and 12 Cu at 2.80 Å", "Cu": "5 Cu (2 at 2.45, 1 at 2.54 and 2 at 2.71 Å), 2 Ta at 2.80 Å and 4 Zr at 2.84 Å"}, "lowest_mixture_of_other_formulas": [{"formula": "Zr3Cu8", "space_group": "Pnma", "share_of_atoms": 0.537, "formation_energy_eV_per_atom": -0.181, "structure_is_from": "the Materials Project"}, {"formula": "Zr14Cu51", "space_group": "P-6", "share_of_atoms": 0.352, "formation_energy_eV_per_atom": -0.176, "structure_is_from": "the Materials Project"}, {"formula": "Ta", "space_group": "P-42_1m", "share_of_atoms": 0.111, "formation_energy_eV_per_atom": -0.01, "lies_below_the_elements_reference": true, "structure_is_from": "the Materials Project"}], "energy_above_that_mixture_meV_per_atom": 74}, "notes_on_the_results": {"notes": ["No lower state came from starting with parallel or opposed spins. The first, coarse run had moments, which died in the relaxation."]}, "run_times": {"relaxation_and_ground_state": ["The learned potential PET-MAD, first guess at the structure, which DFT may not use (9 atoms): 7 s on 4 vCPUs (Intel Xeon).", "r²SCAN single point, 11 runs: from 8 s (9 atoms, 350 k-points, light settings) to 44 s (18 atoms, 175 k-points, spin-polarised, light settings) on 4 vCPUs (Intel Xeon), summing to 3.2 min.", "r²SCAN single point (18 atoms, 234 k-points, spin-polarised, light settings): 18 s on 16 vCPUs (AMD EPYC).", "r²SCAN relaxation, 2 runs (9 atoms, 325 k-points, spin-polarised, 6 steps): 6 to 8 s each on 16 vCPUs (AMD EPYC).", "r²SCAN single point with band energies (9 atoms, 405 k-points, bands at 168 k-points): 24 s on 4 vCPUs (Intel Xeon).", "r²SCAN single point with density of states (9 atoms, 176 k-points, 1,408-point k-mesh for the density of states): 23 s on 4 vCPUs (Intel Xeon).", "r²SCAN+SOC single point with density of states (9 atoms, 176 k-points, 1,408-point k-mesh for the density of states): 32 s on 16 vCPUs (Intel Xeon).", "Together these used 33 vCPU-minutes."]}}